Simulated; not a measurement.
{"formula": "Tl", "space_group": "P6_3/mmc", "property": "relaxed structure and ground state", "method": {"name": "OFR2", "program": "VASP 6.6.1", "in_general": "The crystal is relaxed with density functional theory in VASP, a plane-wave PAW code, using OFR2, a meta-GGA functional that takes the density's Laplacian in place of the orbitals' kinetic energy, with spin. DFT starts from a learned potential's guess (PET-MAD or PET-OMat) where that lies near the starting structure, and from the starting structure too where the guess goes far. A few collinear magnetic orders are tried wherever a moment survives, and the relaxation keeps the starting symmetry unless such an order lowers it. All this is at 0 K, for perfectly ordered crystals, without zero-point energy, spin–orbit coupling, a Hubbard U or long-range dispersion forces. VASP gives the energies, forces and stresses, and our own optimiser moves the atoms and the cell, with the stress corrected for the finite cutoff. In our tests 14 of 17 magnets with up to four atoms gave a result, for 4 to 38 core-hours each, and most larger ones hadn't after three hours on 16 CPUs. Its stress missed its energy's slope by enough to move the volumes of elemental H, Mn and Fe by 4 to 5%, and its forces on Zr were noisy by up to 0.08 eV/Å. Two elements that it doesn't take here converged in it to energies that seem too low by over 0.1 eV per atom, and a compound could do the same."}, "structure": {"cell": {"a": 3.483, "c": 5.502}, "sites": [["Tl", "2c", "1/3", "2/3", 0.25]], "relaxed_in": "OFR2", "starting_structure": "a measured one from the Crystallography Open Database", "before_relaxation": {"space_group": "P6_3/mmc", "cell": {"a": 3.456, "c": 5.525}, "sites": [["Tl", "2c", "1/3", "2/3", 0.25]]}}, "values": {"volume_Å3_per_atom": 28.9, "density_g_per_cm3": 11.74, "formation_energy_eV_per_atom": 0.0, "band_gap_eV": 0.0, "magnetic_order": "none"}, "measured": ["Measured at 297 K: a = 3.456 Å and c = 5.525 Å (Wyckoff, Crystal Structures, volume 1, 1963; COD 9008519). The relaxed volume is 1.1% larger."], "notes_on_the_results": {"notes": ["Relaxed Tl: space group P6_3/mmc, 2 atoms in the primitive cell, 28.90 Å³ per atom, 11.74 g/cm³", "Neighbours: Tl has 12 Tl (6 at 3.41 and 6 at 3.48 Å) [anticuboctahedron].", "Formation energy: 0.000 eV per atom, from hcp Tl (space group P6_3/mmc).", "Magnetism: no moments survive from a start with parallel spins.", "Band gap (OFR2): none, so it is a metal. The density of states at the Fermi level, averaged over about 0.1 eV, is 0.40 per eV per atom."]}, "run_times": {"this_calculation": ["VASP, OFR2 single point (2 atoms, 108 k-points, spin-polarised, light settings): 49 s on 4 vCPUs (AMD EPYC).", "The learned potential PET-OMat, finite-difference Hessian to precondition DFT's relaxation, 2 runs (2 atoms): 9 to 10 s each on 4 vCPUs (AMD EPYC).", "VASP, OFR2 relaxation, 2 runs (2 atoms, 5 steps): 2.1 min (1,008 k-points) and 3.0 min (2,250 k-points) on 16 vCPUs (AMD EPYC).", "VASP, OFR2 single point with band energies (2 atoms, 847 k-points, bands at 174 k-points): 90 s on 4 vCPUs (AMD EPYC).", "Together these used 92 vCPU-minutes."]}}